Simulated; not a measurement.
{"formula": "InCrAsO6", "space_group": "P4_2nm", "property": "band gap", "method": {"name": "HSE06, without phonons or spin–orbit coupling", "program": "dft", "known_error": "In our tests on 44 magnetic insulators of 3d metals, HSE06 missed the measured gap, mostly an edge of absorption, by 0.7 eV on average, and was usually too wide."}, "notes": ["HSE06 can hold up moments and open a false gap in a compound that is really a metal, as many with one d electron or a mixed valence are.", "HSE06 with spin–orbit coupling isn't set up here for magnets.", "Spin–orbit coupling, which is left out, may change this gap.", "The remaining notes are on the crystal's structure and ground state.", "r²SCAN+U can choose the wrong magnetic order, or give one to a crystal that really has none."], "structure": {"cell": {"a": 4.548, "c": 9.026}, "sites": [["In", "2a", 0, 0, 0], ["Cr", "2a", 0, 0, 0.3306], ["As", "2a", 0, 0, 0.6638], ["O", "4c", 0.1767, 0.1767, 0.5041], ["O", "4c", 0.2036, 0.2036, 0.8133], ["O", "4c", 0.2166, 0.2166, 0.1777]], "relaxed_in": "r²SCAN+U (U = 1 eV on Cr)", "starting_structure": "a calculated one from the Alexandria database"}, "values": {"band_gap_eV": 1.72, "gap_type": "direct", "valence_top_at": "Γ", "conduction_bottom_at": "Γ", "least_direct_gap_eV": 1.72, "band_gap_with_spin_orbit_eV": null, "sizes_of_the_largest_moments_within_atomic_spheres_μB": {"Cr": 1.76}}, "ground_state": {"method": "r²SCAN+U", "program": "dft", "energy_above_hull_meV_per_atom": 127, "band_gap_eV": 0.4, "magnetic_order": "ferromagnetic"}, "notes_on_the_results": {"notes": ["Both edges belong to the majority spin."]}, "run_times": {"this_property": ["HSE06 single point with band energies (18 atoms, 75 k-points, bands at 5 k-points, spin-polarised): 58 s on 16 vCPUs (AMD EPYC)."]}}